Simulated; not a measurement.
{"formula": "SnTe", "space_group": "Pnma", "property": "point defect", "of": {"defect": "Co on Sn's site"}, "method": {"name": "HSE06 supercell at one k-point, with the atoms held where r²SCAN+rVV10 left them after a search in PBEsol, and corrected for its size", "program": "VASP 6.6.1, with our DFT code for the band gap and the permittivities, and pydefect 0.10.1 for the correction", "known_error": "Twelve levels of V to Ni in five semiconductors, none an oxide or halide, lay 0.2 eV too near the valence band on average and up to 0.75."}, "notes": ["Charges from +3 to −3 were calculated, in a supercell of 48 atoms whose images lie 9.5 Å apart. There, at one mean-value k-point, away from Γ, VASP relaxed 45 defect structures with PBEsol, and then, with r²SCAN+rVV10, the best at each charge that the defect held. A relaxation stops, often at its first step in the second functional, once it is predicted to gain under 4 meV more in the first or 8 meV in the second, and that gain is counted. One that runs out of steps may have up to 50 meV left. The size correction (after Kumagai and Oba) uses a static permittivity of 26 to 54 by axis.", "Where Co has a partly filled d or f shell, its levels are less sure, since its structures and spins come from semilocal functionals, and a hybrid too can misplace such a shell.", "Only the nearest neighbours are listed, so longer bonds may be left out."], "caution": "Some of these results are doubtful; see the notes after them.", "structure": {"cell": {"a": 12.256, "b": 4.429, "c": 4.748}, "sites": [["Sn", "4c", 0.12, 0.25, 0.0922], ["Te", "4c", 0.358, 0.25, 0.0112]], "relaxed_in": "r²SCAN+rVV10", "starting_structure": "a calculated one from the Open Quantum Materials Database"}, "values": {"host_band_gap_eV": 0.47, "stable_charges": [0, -1], "transition_levels": [{"charges": "0/-1", "above_valence_band_eV": 0.42, "below_conduction_band_eV": 0.04}]}, "ground_state": {"method": "r²SCAN+rVV10", "program": "our DFT code", "energy_above_hull_meV_per_atom": 13, "magnetic_order": "none"}, "notes_on_the_results": {"notes": ["VASP then ran HSE06 on four of the defect's structures and on the perfect cell, with the atoms held. Those are the states that were stable in r²SCAN or might become so, with any other spin that lay lowest in PBEsol but that neither of the two could hold, and the hybrid hasn't tested any other charge. The valence-band top is the perfect cell's highest level, moved by r²SCAN's step from its k-point to the true top, and the gap of 0.5 eV is HSE06's by our DFT code. These values leave out spin–orbit coupling, which narrows the ground state's gap by 0.08 eV.", "As the Fermi level rises through the gap, the defect's charge goes from 0 to −1. (0/−1) lies 0.42 eV above the valence-band top and 0.04 eV below the conduction-band bottom. No positive state was found to be stable in the gap (though the crossing (+1/0) lies only 0.34 eV inside the valence band).", "Counting from the valence-band top, the study from r²SCAN+rVV10's energies, in the same gap, has (0/−1) at 0.29 eV.", "At a charge of 0, with three unpaired electrons and 92% of the atoms' spin on one Co, it has 4 Te at 2.54 to 2.68 Å, where Sn had 5 Te at 2.94 to 3.55 Å (of which 1 Te is now 3.84 Å away), and lies 0.8 Å off the site, and one Te atom has moved 0.9 Å towards the defect's site. At a charge of −1, with two unpaired electrons and 94% of the atoms' spin on one Co, it has 4 Te at 2.59 to 2.84 Å, where Sn had 5 Te at 2.94 to 3.55 Å (of which 2 Te are now 4.18 to 4.36 Å away), and lies 0.9 Å off the site.", "The level (0/−1) lies so near the conduction-band bottom that the charge −1 may not be stable.", "The remaining notes are on the crystal's structure and ground state.", "The crystal lies 13 meV per atom above another structure of this formula, a measured one (COD 4031692) in space group Fm-3m.", "In r²SCAN+rVV10, a gap as narrow as this crystal's is often half the real one, or less."]}, "run_times": {"this_property": ["Our DFT code, r²SCAN single point, 2 runs (8 atoms): 8 s (40 k-points) and 15 s (168 k-points) on 4 vCPUs (AMD EPYC).", "Our DFT code, r²SCAN single point with band energies (8 atoms, 100 k-points, bands at 121 k-points): 8 s on 16 vCPUs (AMD EPYC).", "Our DFT code, r²SCAN single point with band energies, 4 runs (8 atoms): from 10 s (72 k-points, bands at 4 k-points) to 14 s (100 k-points, bands at 10 k-points) on 4 vCPUs, summing to 48 s.", "Our DFT code, HSE06 single point with band energies (8 atoms, 72 k-points, bands at 8 k-points): 3.0 min on 16 vCPUs (AMD EPYC).", "Our DFT code, r²SCAN DFPT Γ-point phonons, permittivity and Born charges with their ground state (8 atoms, 168 k-points, further k-points of its own for the field's response): 1.7 min on 16 vCPUs (AMD EPYC).", "pydefect, finite-size charge corrections, 53 runs: 2 to 4 s each on 4 vCPUs, summing to 2.3 min.", "Its runs, timed or not, include those on the perfect crystal, and the semilocal search for the defect's structures."]}}